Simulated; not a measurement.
{"formula": "PdVSe4", "space_group": "Cm", "property": "Bader charges", "method": {"name": "r²SCAN+rVV10, with Bader's analysis of the density", "program": "our DFT code", "known_error": "In our tests on over 100 crystals, our DFT code's and VASP's mean charges of an element differed by 0.01 e in the median, and by about 0.3 e at most, in perchlorates, where our DFT code's match a calculation with all the electrons."}, "notes": ["Sites are numbered by element in the order of the structure's list, and are given only where an element's atoms differ by 0.05 e or more.", "A Bader charge is not an oxidation state: in a salt it's usually smaller, and in an alloy it also counts how the atoms share the space.", "Our own script averages the atoms' charges, and gives any maximum of the density on a bond between two like atoms of a non-metal or metalloid to those atoms.", "Electrons between the atoms, as in an electride, count as an atom's unless the density has a maximum there.", "The remaining notes are on the crystal's structure and ground state.", "Without a U, r²SCAN+rVV10 can turn an insulating sulfide or selenide with moments into a metal, as r²SCAN did GaV₄S₈ in our tests, though most such metals had no gap in HSE06 either.", "r²SCAN+rVV10 can give a metal moments that are too large, or that the real one lacks, and can choose the wrong order."], "values": {"mean_charges_e": {"Pd": 0.24, "V": 1.42, "Se": -0.41}, "charges_of_unlike_sites_e": {"Se1": -0.46, "Se2": -0.24, "Se3": -0.4, "Se4": -0.56}, "mean_basin_volumes_Å3": {"Pd": 15.3, "V": 9.6, "Se": 25.8}}, "structure": {"cell": {"a": 12.286, "b": 3.566, "c": 5.946, "beta": 100.77}, "sites": [["Pd", "2a", 0, 0, 0], ["V", "2a", 0.496, 0, 0.5715], ["Se", "2a", 0.1058, 0, 0.4025], ["Se", "2a", 0.3923, 0, 0.152], ["Se", "2a", 0.6347, 0, 0.904], ["Se", "2a", 0.8618, 0, 0.62]], "relaxed_in": "r²SCAN+rVV10", "starting_structure": "a calculated one from the Alexandria database"}, "ground_state": {"method": "r²SCAN+rVV10", "program": "our DFT code", "energy_above_hull_meV_per_atom": 51, "magnetic_order": "ferromagnetic"}, "run_times": {"this_property": ["Our DFT code, r²SCAN+rVV10 single point with Bader charges (6 atoms, 756 k-points, spin-polarised): 78 s on 16 vCPUs (AMD EPYC)."]}}